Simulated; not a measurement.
{"formula": "TiFeRh2", "space_group": "P4/mmm", "property": "orbital make-up of the electronic states", "method": {"name": "r²SCAN, with Löwdin's projections of the states", "program": "our DFT code", "known_error": "In our tests on 61 crystals, our DFT code and VASP agreed within 0.05 eV on a centre and 1 point on a share nine times in ten, but another choice of orbitals often changes a share by 10 to 60% of itself, and typically moves a centre by 0.1 eV, or by 0.3 for an early metal's d and 0.7 for a metal's p."}, "notes": ["Our DFT code projects the states on free atoms' orbitals, made orthogonal by Löwdin's method, and our own script averages over energy, so counts and shares are approximate.", "A shell's centre is the mean energy of the middle 80% of its filled states, over all its element's atoms, and its marks are the means around their 10% and 90% points. Its count includes its share of the bonds, so a formally empty shell has one too.", "Energies are from the Fermi level, and states are counted down to −12 eV, or −17 for Ti 3d. A shell may have gaps between its marks, so its centre is a mean and needn't be a level. Weight in a distant band can pull a mark far out, and the centre too.", "Densities of states are of both spins, and are converged to about 5%, except beside narrow peaks and in dips. Those at the Fermi level are averaged over about 0.1 eV, so beside a steep edge they take in its tail.", "The rest of the states lies in shells that aren't named, such as most elements' outer s, or in no orbital, as between the atoms. Most metals' empty p shells aren't projected on, so their neighbours' counts and shares take in part of that weight.", "The remaining notes are on the crystal's structure and ground state.", "r²SCAN puts the magnetic metals Cr, Fe and Co too low in energy beside many of their compounds, so one that has been made can seem unstable, most of all where that element is among its competing phases.", "r²SCAN can give a metal moments that are too large, or that the real one lacks, and can choose the wrong order."], "structure": {"cell": {"a": 4.025, "c": 3.4}, "sites": [["Ti", "1a", 0, 0, 0], ["Fe", "1c", 0.5, 0.5, 0], ["Rh", "2e", 0, 0.5, 0.5]], "relaxed_in": "r²SCAN", "starting_structure": "a calculated one from the Alexandria database"}, "values": {"filled_shells": {"Ti 3d": {"electrons_per_atom": 2.8, "centre_eV": -2.75, "lower_mark_eV": -5.0, "upper_mark_eV": -0.4}, "Fe 3d": {"electrons_per_atom": 6.5, "centre_eV": -3.49, "lower_mark_eV": -5.2, "upper_mark_eV": -0.9}, "Rh 4d": {"electrons_per_atom": 8.4, "centre_eV": -3.15, "lower_mark_eV": -5.0, "upper_mark_eV": -1.3}}, "states_at_the_fermi_level_per_eV_per_atom": 0.77, "mean_states_per_eV_per_atom_in_ranges_from_the_fermi_level": {"−1.5 to 0 eV": 0.81, "−0.3 to 0 eV": 0.68, "0 to 0.3 eV": 0.7, "0 to 1.5 eV": 1.09}, "shares_at_the_fermi_level_percent": {"Fe 3d": 41, "Ti 3d": 25, "Rh 4d": 23, "the rest": 11}, "states_at_the_fermi_level_per_eV_per_atom_of_its_element": {"Ti 3d": 0.77, "Fe 3d": 1.25, "Rh 4d": 0.36}}, "ground_state": {"method": "r²SCAN", "program": "our DFT code", "energy_above_hull_meV_per_atom": 46, "magnetic_order": "antiferromagnetic"}, "notes_on_the_results": {"notes": ["Within 1.5 eV of the Fermi level the density of states, per eV and atom and averaged over about 0.1 eV, is highest (1.88) at +1.45 eV. Within 1.5 eV of the Fermi level it is lowest (0.52) at −0.65 eV."]}, "run_times": {"this_property": ["Our DFT code, r²SCAN single point with density of states (8 atoms, 360 k-points, 2,736-point k-mesh for the density of states, spin-polarised): 38 s on 16 vCPUs (AMD EPYC)."]}}